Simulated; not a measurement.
{"formula": "LiYPd2P2", "space_group": "P-3m1", "property": "orbital make-up of the electronic states", "method": {"name": "r²SCAN, with Löwdin's projections of the states", "program": "our DFT code", "known_error": "In our tests on 61 crystals, our DFT code and VASP agreed within 0.05 eV on a centre and 1 point on a share nine times in ten, but another choice of orbitals often changes a share by 10 to 60% of itself, and typically moves a centre by 0.1 eV, or by 0.3 for an early metal's d and 0.7 for a metal's p."}, "notes": ["Our DFT code projects the states on free atoms' orbitals, made orthogonal by Löwdin's method, and our own script averages over energy, so counts and shares are approximate.", "A shell's centre is the mean energy of the middle 80% of its filled states, over all its element's atoms, and its marks are the means around their 10% and 90% points. Its count includes its share of the bonds, so a formally empty shell has one too.", "Energies are from the Fermi level, and states are counted down to −12 eV, or −17 for Y 4d and P 3p. A shell may have gaps between its marks, so its centre is a mean and needn't be a level. Weight in a distant band can pull a mark far out, and the centre too.", "Densities of states are of both spins, and are converged to about 5%, except beside narrow peaks and in dips. Those at the Fermi level are averaged over about 0.1 eV, so beside a steep edge they take in its tail.", "The rest of the states lies in shells that aren't named, such as most elements' outer s, or in no orbital, as between the atoms. Most metals' empty p shells aren't projected on, so their neighbours' counts and shares take in part of that weight.", "The d shell of Y is wide enough to take in part of the neighbours' states, so its weight in the filled states and at the Fermi level can be too high."], "structure": {"cell": {"a": 4.117, "c": 6.512}, "sites": [["Li", "1a", 0, 0, 0], ["Y", "1b", 0, 0, 0.5], ["Pd", "2d", "1/3", "2/3", 0.1754], ["P", "2d", "1/3", "2/3", 0.7681]], "relaxed_in": "r²SCAN", "starting_structure": "a calculated one, made by putting other elements into a structure from the Materials Project or the Crystallography Open Database and relaxing it with the learned potential PET-OMat"}, "values": {"filled_shells": {"Y 4d": {"electrons_per_atom": 2.1, "centre_eV": -2.89, "lower_mark_eV": null, "upper_mark_eV": -0.5}, "Pd 4d": {"electrons_per_atom": 9.3, "centre_eV": -3.69, "lower_mark_eV": -5.5, "upper_mark_eV": -1.6}, "P 3p": {"electrons_per_atom": 3.9, "centre_eV": -3.81, "lower_mark_eV": -5.9, "upper_mark_eV": -0.7}}, "states_at_the_fermi_level_per_eV_per_atom": 0.39, "mean_states_per_eV_per_atom_in_ranges_from_the_fermi_level": {"−1.5 to 0 eV": 0.52, "−0.3 to 0 eV": 0.41, "0 to 0.3 eV": 0.38, "0 to 1.5 eV": 0.23}, "shares_at_the_fermi_level_percent": {"P 3p": 41, "Pd 4d": 31, "Y 4d": 20, "the rest": 8}, "states_at_the_fermi_level_per_eV_per_atom_of_its_element": {"Y 4d": 0.46, "Pd 4d": 0.36, "P 3p": 0.48}}, "ground_state": {"method": "r²SCAN", "program": "our DFT code", "energy_above_hull_meV_per_atom": 33, "magnetic_order": "none"}, "notes_on_the_results": {"notes": ["Part of Y 4d lies far down, among the s bands, which pull its lower mark down to −8.7 eV, so that isn't given as a value.", "Within 1.5 eV of the Fermi level the density of states, per eV and atom and averaged over about 0.1 eV, is highest (0.84) at −1.45 eV. It stays above half of that from −1.63 to −0.23 eV, which reaches beyond those 1.5 eV. Within 1.5 eV of the Fermi level it is lowest (0.062) at +1.35 eV."]}, "run_times": {"this_property": ["Our DFT code, r²SCAN single point with density of states (6 atoms, 600 k-points, 3,240-point k-mesh for the density of states): 40 s on 4 vCPUs (Intel Xeon)."]}}